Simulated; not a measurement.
{"film": "amorphous In–Ga–Zn oxide (In:Ga:Zn = 2:3:1)", "defect": "one added H", "series": "Added H atoms in amorphous In–Ga–Zn oxide (In:Ga:Zn = 2:3:1), from site to site", "method": "Plane-wave PAW DFT in our DFT code, at the one k-point (¼, ¼, ¼) and at the film's own fixed lattice. r²SCAN found the structures, with the middle of a smooth cutoff at 330 eV in the searches and then at 540 eV. HSE06, DD-PBE0 and HISS are single points at those structures, at 510 eV. DD-PBE0 has 1/ε∞ = 0.282 of exact exchange, by the film's calculated ε∞, and HISS is a double range-separated hybrid. An even number of electrons was relaxed without spin, and then tested for a lower magnetic state in r²SCAN, but in the hybrids only at saddles with a narrow gap. \"HSE06, relaxed\" is no single point, but has each structure converged again in HSE06. At each charge DFT relaxed starting structures about the site, and for a full shell that stayed there a learned potential proposed more. The lowest form at the site was taken, which needn't be the lowest in the cell. Where hops were searched, it then settled, step by step, into any lower minimum that it reaches with its electrons kept, either over less than 0.2 eV or, if that minimum is no hop away, by a way no higher than its lowest hop. Values are for the settled form unless they say otherwise. H was searched throughout one sphere, of radius 3.5 Å about an O, so its forms lie at different places. At +1 it's a hydroxyl. At −1 it was searched as H⁻ on metal, and separately as a hydroxyl beside two electrons that metals trap within 4.2 Å of the H, and a level takes the lower of those in each method unless it says otherwise. That second search mostly began by drawing two metals together as the O between them made way. It had no learned potential, hops or settling, so how fast its form arises is unknown, and charge 0 wasn't started from it. A hop moves an O or H by over 1.5 Å to another site, or changes what an H is bonded to. It keeps any trapped electrons at every minimum and saddle on its way, and in r²SCAN has a barrier back of at least 0.15 eV. Its barrier is r²SCAN's highest saddle over the start, with no zero-point energy or correction for images. Where it has several, those within 0.1 eV of that one were tested too, and some lower ones, as where its prefactor is large. Its rate adds the waiting time over any of them that lengthens the wait by a quarter or more in some method. An untested one may still be the slowest. A rate is along that one way, and counts no time in any minimum but the start. A hop's end may fall further. A single hop may be undone, so these aren't the activation energies of diffusion. Climbing-image nudged elastic bands (NEBs) ran towards the likeliest neighbouring minima. A saddle was sought at each hump, and any that converged was relaxed down both sides, until saddles, or NEBs with no hump, joined the two ends, or a few rounds had run. The lowest hops found are given, with each sort of end in turn. Rates are from harmonic transition-state theory with quantum modes and no thermal expansion, times Skodje and Truhlar's tunnelling factor for a parabolic barrier. A prefactor is one saddle's rate divided by exp(−barrier/kT), so it includes the zero-point energy, which the barrier leaves out. Every method's rate has r²SCAN's prefactor, in which any other mode within 15 cm⁻¹ of zero counts as 15. The modes are the whole cell's, at the lower cutoff. Structures and charges are r²SCAN's. In, Ga and Zn count as bonded to O within 2.65, 2.35 and 2.5 Å, and to H within 2.45, 2.2 and 2.25. A bond to O is broken or made if it passes that by 0.15 Å on both sides. Coordinates are in Å from the O, the vacant site, the H or the middle of two H.", "film's_making": "The film is modelled by 8 cubic, periodic and stoichiometric cells of 174 atoms, with no surface and no hydrogen of their own. A learned potential cooled each from a melt, at 10 K/ps from 1,900 to 700 K, at no pressure. r²SCAN relaxed the cells to zero pressure, though a cube keeps a shear stress of about 1 GPa, and aged them: it put a vacancy (neutral, and +2) or a proton at each O, or a hydride beside each metal atom, relaxed, undid that and relaxed again, and kept any form that was over 0.04 eV lower with no O–O or metal–metal bond. A wider search can still find lower ones. A sputtered or ALD film isn't made so, and its structure may differ.", "known_errors": "At 34 sites r²SCAN's search was repeated with twice the effort and another seed. Of their 50 lowest barriers, 37 stayed within 0.05 eV. The rest moved by a median of 24%, and three several-fold, mostly as the defect began in another form. At the full cutoff and with opposite finite differences, 12 hops' r²SCAN prefactors moved by 0.08 of a decade (root mean square; 20%), but the harmonic approximation itself wasn't tested. Converged again in cells eight times as large, in r²SCAN at the lower cutoff, 61 barriers moved by 0.10 eV (root mean square; 12% of their mean), and most where the defect rearranges the film widely. Nine more had saddles whose filled level lay over r²SCAN's conduction edge or within 0.3 eV of it, and at least four of those ionised. Even with their electrons kept at the defect, the nine fell by 25% on average (17% in HSE06 at those structures), and two by over 75%. At the same structures, 31 r²SCAN barriers differed in VASP by 0.05 eV (root mean square; 6%). Against the RPA at the same structures, 36 barriers of defects with H were on average 12% lower in r²SCAN, and 7 to 8% in HSE06 and DD-PBE0, while HISS's scattered by 12%. For 24 of bare vacancies, the root mean square difference was 5% in HSE06 and DD-PBE0, 10% in r²SCAN and 14% in HISS. ", "lab_check": "We found no measurement of single hops in a film, or of H⁻'s, so only H⁺'s long-range diffusion was tested. For H⁺ in crystalline In₂O₃, HSE06's diffusivity at 450 °C was 6 times the measured one, within our bar of 30 times, but its activation energy was 44% (0.21 eV) too high, which misses our bar of 25%. In amorphous InGaZnO₄, HSE06's diffusivity (a geometric mean of eight cells) was off from four measured ones by a factor of 12 (from the logarithms' root mean square), within the bar of 30, being about 12 times too low at 100 °C and 19 times too high at 400. Its activation energy was 54% (0.44 eV) over the slope through those four, which misses the bar of 25%, and the other methods' were 46 to 68% over. The search was widened after the first comparison, in which HSE06 had a factor of 14 and 61%. The four are from one study, by way of a later paper's figure, of films rich in H whose ratio we took to be 1:1:1, and don't lie on one line: deuterium's slope up to 200 °C is 0.89 eV, and H's from 300 °C is 1.29. In crystalline ZnO, where we set no bar as measured slopes disagree, HSE06's diffusivity at 300 °C was about 85 times two measured ones, which traps may lower. Models of films' anneals and transistors' drift that were built on like calculations have missed their tests against measurements.", "cell": {"atoms": "In24 Ga36 Zn12 O102", "side_Å": 12.95, "film's_density_g/cm³": 5.81}, "site": "cell 3, site 101, an O that was chosen at random, apart from its cell's others", "charges": [{"charge": "+1", "start": {"hydrogen_is": "a hydroxyl", "hydrogen": [{"nearest_O_Å": 0.974, "next_O_Å": 2.01, "between_those_O_Å": 2.79, "nearest_O's_metals": "Zn at 1.97 Å (4 O), In at 2.14 Å (5 O), In at 2.55 Å (6 O)", "Bader_charge_e": 0.61}]}, "search": "15 relaxations at neighbouring places, 41 NEBs and 44 saddles", "hops": [{"hop": "the proton moves to another O", "saddles_on_the_way": 2, "H_moves_Å": [3.06], "film's_change": {"furthest_move": "O by 0.44 Å", "bonds_broken": "1 In–O", "bonds_made": "1 In–O"}, "saddle": {"its_unstable_mode_moves_most": "H", "hydrogen": [{"nearest_O_Å": 1.191, "next_O_Å": 1.25, "between_those_O_Å": 2.44, "nearest_O's_metals": "Ga at 1.83 Å (4 O), In at 2.10 Å (6 O)", "Bader_charge_e": 0.62}], "atoms_within_3.5_Å_of_the_moving_H_xyz": "H 0.00 0.00 0.00; O 1.14 0.21 0.29; O -1.18 -0.05 -0.41; Ga 1.86 -0.70 -1.12; In -1.61 1.41 1.04; O 0.54 -1.84 -1.78; In -0.59 -0.27 -2.85; In 1.95 2.10 0.72; O 1.66 0.69 -2.43; Zn -2.86 -1.08 -0.26; O -0.02 2.89 1.05; O -0.73 1.12 2.94; O -1.58 -2.90 0.16; O -0.90 1.76 -2.78; O -0.48 -1.82 2.92; Ga -0.04 -3.37 -0.85", "imaginary_wavenumber_cm⁻¹": 788}, "end": {"hydrogen_is": "a hydroxyl", "hydrogen": [{"nearest_O_Å": 0.97, "next_O_Å": 2.68, "between_those_O_Å": 3.24, "nearest_O's_metals": "Ga at 1.90 Å (4 O), In at 2.18 Å (6 O)", "Bader_charge_e": 0.62}]}, "end_over_the_start_eV": {"r²SCAN": 0.26, "HSE06": 0.33, "DD-PBE0": 0.35, "HISS": 0.43, "HSE06, relaxed": 0.36}, "barrier_eV": {"r²SCAN": 0.55, "HSE06": 0.6, "DD-PBE0": 0.63, "HISS": 0.72, "HSE06, relaxed": 0.63}, "barrier's_range_across_methods": {"eV": 0.17, "percent_of_their_mean": 27}, "repeats": [{"method": "Exact exchange with RPA correlation in our DFT code, on r²SCAN's orbitals, with a screening cutoff of 200 eV and at the same k-point and structures. The program warns of so coarse a mesh, but in one InGaZnO₄ cell a 2×2×2 one moved a level and two barriers by under 0.01 eV (about 1% of a barrier).", "barrier_eV": 0.66}], "zero-point_change_eV": -0.15, "other_saddles_that_slow_it": [{"over_r²SCAN's_highest_eV": {"r²SCAN": -0.09, "HSE06": -0.09, "DD-PBE0": -0.1, "HISS": -0.13}, "imaginary_wavenumber_cm⁻¹": 137, "zero-point_change_eV": -0.05, "prefactor_THz": {"100 °C": 12.0, "250 °C": 10.0, "400 °C": 9.7}}], "rates": {"100 °C": {"prefactor_THz": 280.0, "log10_of_the_rate_per_second": {"r²SCAN": 6.6, "HSE06": 5.9, "DD-PBE0": 5.6, "HISS": 4.5, "HSE06, relaxed": 5.6}, "range_in_decades": 2.1, "H's_rate_over_D's": 2.3}, "250 °C": {"prefactor_THz": 92.0, "log10_of_the_rate_per_second": {"r²SCAN": 8.3, "HSE06": 7.8, "DD-PBE0": 7.6, "HISS": 6.8, "HSE06, relaxed": 7.6}, "range_in_decades": 1.5, "H's_rate_over_D's": 1.9}, "400 °C": {"prefactor_THz": 51.0, "log10_of_the_rate_per_second": {"r²SCAN": 9.2, "HSE06": 8.9, "DD-PBE0": 8.7, "HISS": 8.1, "HSE06, relaxed": 8.7}, "range_in_decades": 1.2, "H's_rate_over_D's": 1.7}}, "notes": ["Its rates, and H's over D's (in r²SCAN), count the other saddle given too, while the barrier and the prefactor beside them are those of r²SCAN's highest alone. A height over it is from single points at both saddles, as the search left them, with spin tested only at a narrow gap. Relaxed HSE06 takes HSE06's."]}, {"hop": "the proton moves to another O", "saddles_on_the_way": 2, "at_the_highest": "H turns on its O", "H_moves_Å": [2.75], "film's_change": {"furthest_move": "In by 0.56 Å", "move_over_0.5_Å": "1 In", "bonds_broken": "1 In–O and 1 Zn–O"}, "saddle": {"its_unstable_mode_moves_most": "H", "hydrogen": [{"nearest_O_Å": 0.962, "next_O_Å": 2.28, "between_those_O_Å": 3.13, "nearest_O's_metals": "Zn at 1.92 Å (4 O), In at 2.04 Å (5 O)", "Bader_charge_e": 0.55}], "atoms_within_3.5_Å_of_the_moving_H_xyz": "H 0.00 0.00 0.00; O -0.32 -0.25 0.87; O 0.33 1.66 -1.52; In 0.37 1.33 1.96; In 0.81 -0.19 -2.28; O 1.63 -1.63 -0.78; Zn -2.15 -0.83 0.79; O 2.31 0.66 1.20; Ga 2.93 -0.47 -0.09; O -1.16 2.84 0.59; O -0.40 -3.03 1.09; O 2.86 0.75 -1.58; O -2.67 0.65 1.93; O -3.09 -1.03 -0.91; O -0.93 -0.73 -3.22; Ga 1.15 -3.27 0.07", "imaginary_wavenumber_cm⁻¹": 485}, "end": {"hydrogen_is": "a hydroxyl", "hydrogen": [{"nearest_O_Å": 1.014, "next_O_Å": 1.62, "between_those_O_Å": 2.52, "nearest_O's_metals": "Ga at 1.95 Å (5 O), In at 2.18 Å (6 O), Ga at 2.18 Å (5 O)", "Bader_charge_e": 0.62}]}, "end_over_the_start_eV": {"r²SCAN": 0.52, "HSE06": 0.43, "DD-PBE0": 0.41, "HISS": 0.33, "HSE06, relaxed": 0.44}, "barrier_eV": {"r²SCAN": 0.68, "HSE06": 0.58, "DD-PBE0": 0.57, "HISS": 0.53}, "barrier's_range_across_methods": {"eV": 0.16, "percent_of_their_mean": 27}, "zero-point_change_eV": 0.01, "rates": {"100 °C": {"prefactor_THz": 6.1, "log10_of_the_rate_per_second": {"r²SCAN": 3.5, "HSE06": 4.9, "DD-PBE0": 5.1, "HISS": 5.7}, "range_in_decades": 2.1, "H's_rate_over_D's": 1.5}, "250 °C": {"prefactor_THz": 6.5, "log10_of_the_rate_per_second": {"r²SCAN": 6.2, "HSE06": 7.2, "DD-PBE0": 7.3, "HISS": 7.7}, "range_in_decades": 1.5, "H's_rate_over_D's": 1.4}, "400 °C": {"prefactor_THz": 6.7, "log10_of_the_rate_per_second": {"r²SCAN": 7.7, "HSE06": 8.4, "DD-PBE0": 8.6, "HISS": 8.9}, "range_in_decades": 1.2, "H's_rate_over_D's": 1.3}}, "notes": ["At the saddle, relaxing in HSE06 led to another structure, with a move of 0.5 Å, so that has no value."]}, {"hop": "the proton moves to another O", "saddles_on_the_way": 2, "at_the_highest": "H turns on its O", "H_moves_Å": [3.35], "film's_change": {"furthest_move": "O by 0.55 Å", "move_over_0.5_Å": "1 O", "bonds_broken": "1 In–O and 1 Zn–O", "bonds_made": "1 Ga–O and 1 Zn–O"}, "saddle": {"its_unstable_mode_moves_most": "H", "hydrogen": [{"nearest_O_Å": 0.962, "next_O_Å": 2.23, "between_those_O_Å": 3.0, "nearest_O's_metals": "Ga at 1.90 Å (4 O), In at 2.21 Å (5 O)", "Bader_charge_e": 0.58}], "atoms_within_3.5_Å_of_the_moving_H_xyz": "H 0.00 0.00 0.00; O 0.40 0.77 -0.42; O -0.27 -2.16 -0.51; Ga -0.71 -1.94 1.26; Ga 1.48 1.91 0.65; In -1.04 2.26 -1.19; O -1.93 -0.71 1.93; Ga -1.49 -1.62 -1.83; O -1.68 2.26 0.93; O -2.78 -0.80 -0.81; Ga 1.08 0.22 -2.90; O 0.83 -2.01 2.25; O -0.66 -0.71 -3.15; O 2.96 -1.59 -0.36; O 3.08 1.11 0.88", "imaginary_wavenumber_cm⁻¹": 278}, "end": {"hydrogen_is": "a hydroxyl", "hydrogen": [{"nearest_O_Å": 0.984, "next_O_Å": 2.07, "between_those_O_Å": 3.02, "nearest_O's_metals": "Ga at 1.91 Å (4 O), Ga at 2.09 Å (5 O)", "Bader_charge_e": 0.6}]}, "end_over_the_start_eV": {"r²SCAN": 0.63, "HSE06": 0.71, "DD-PBE0": 0.74, "HISS": 0.83, "HSE06, relaxed": 0.71}, "barrier_eV": {"r²SCAN": 1.0, "HSE06": 0.94, "DD-PBE0": 0.93, "HISS": 0.86, "HSE06, relaxed": 0.95}, "barrier's_range_across_methods": {"eV": 0.14, "percent_of_their_mean": 15}, "zero-point_change_eV": 0.01, "rates": {"100 °C": {"prefactor_THz": 9.9, "log10_of_the_rate_per_second": {"r²SCAN": -0.5, "HSE06": 0.2, "DD-PBE0": 0.5, "HISS": 1.4, "HSE06, relaxed": 0.2}, "range_in_decades": 1.9, "H's_rate_over_D's": 1.4}, "250 °C": {"prefactor_THz": 12.0, "log10_of_the_rate_per_second": {"r²SCAN": 3.4, "HSE06": 4.0, "DD-PBE0": 4.1, "HISS": 4.8, "HSE06, relaxed": 3.9}, "range_in_decades": 1.4, "H's_rate_over_D's": 1.3}, "400 °C": {"prefactor_THz": 13.0, "log10_of_the_rate_per_second": {"r²SCAN": 5.6, "HSE06": 6.0, "DD-PBE0": 6.2, "HISS": 6.7, "HSE06, relaxed": 6.0}, "range_in_decades": 1.1, "H's_rate_over_D's": 1.3}}, "notes": ["In HISS there is little or no barrier back, so the end wouldn't last."]}]}, {"charge": "−1", "start": {"hydrogen_is": "H on metal", "hydrogen": [{"nearest_O_Å": 2.566, "its_metals": "Ga at 1.70 Å (4 O), Zn at 1.77 Å (3 O)", "Bader_charge_e": -0.48}]}, "search": "40 relaxations at neighbouring places, 17 NEBs and 28 saddles", "ionising": "It can give electrons to the conduction band, as it becomes a hydroxyl. In r²SCAN the lowest such way found has its top 0.52 eV over the start. That is only an upper bound, and has no rate, since the band lies well over its true edge at this k-point.", "hops": [{"hop": "H moves among the metals", "saddles_on_the_way": 3, "H_moves_Å": [5.49], "film's_change": {"furthest_move": "In by 1.06 Å", "move_over_0.5_Å": "1 In, 2 Zn and 1 O", "bonds_broken": "2 Zn–O", "bonds_made": "1 Zn–O"}, "saddle": {"its_unstable_mode_moves_most": "H", "hydrogen": [{"nearest_O_Å": 2.409, "its_metals": "In at 1.80 Å (4 O), In at 2.40 Å (4 O)", "Bader_charge_e": -0.39}], "atoms_within_3.5_Å_of_the_moving_H_xyz": "H 0.00 0.00 0.00; In 1.56 -0.66 -0.60; In -1.90 0.73 -1.26; O -1.77 -1.32 -0.96; O -0.14 1.18 -2.30; O 2.15 -0.68 1.50; O 2.56 1.25 -0.59; O 0.18 1.46 2.52; Ga -0.96 0.09 2.91; Zn 1.31 2.29 -1.63; O 1.03 -1.72 -2.40; O -2.50 0.04 1.94; O -0.42 -1.67 2.68; Zn -0.73 -2.26 -2.21; Ga 1.32 -2.06 2.30; Zn 2.13 0.87 2.63", "imaginary_wavenumber_cm⁻¹": 70}, "end": {"hydrogen_is": "H on metal", "hydrogen": [{"nearest_O_Å": 2.566, "its_metals": "In at 1.77 Å (4 O)", "Bader_charge_e": -0.42}]}, "end_over_the_start_eV": {"r²SCAN": -0.14, "HSE06": -0.25, "DD-PBE0": -0.28, "HISS": -0.39, "HSE06, relaxed": -0.24}, "barrier_eV": {"r²SCAN": 0.49, "HSE06": 0.33, "DD-PBE0": 0.29, "HISS": 0.13, "HSE06, relaxed": 0.35}, "barrier's_range_across_methods": {"eV": 0.36, "percent_of_their_mean": 114}, "repeats": [{"method": "Exact exchange with RPA correlation in our DFT code, on r²SCAN's orbitals, with a screening cutoff of 200 eV and at the same k-point and structures. The program warns of so coarse a mesh, but in one InGaZnO₄ cell a 2×2×2 one moved a level and two barriers by under 0.01 eV (about 1% of a barrier).", "barrier_eV": 0.38}], "zero-point_change_eV": 0.07, "rates": {"100 °C": {"prefactor_THz": 0.32, "log10_of_the_rate_per_second": {"r²SCAN": 4.9, "HSE06": 7.0, "DD-PBE0": 7.6, "HISS": 9.8, "HSE06, relaxed": 6.8}, "range_in_decades": 4.9, "H's_rate_over_D's": 1.2}, "250 °C": {"prefactor_THz": 0.44, "log10_of_the_rate_per_second": {"r²SCAN": 6.9, "HSE06": 8.4, "DD-PBE0": 8.9, "HISS": 10.4, "HSE06, relaxed": 8.3}, "range_in_decades": 3.5, "H's_rate_over_D's": 1.1}, "400 °C": {"prefactor_THz": 0.51, "log10_of_the_rate_per_second": {"r²SCAN": 8.0, "HSE06": 9.2, "DD-PBE0": 9.5, "HISS": 10.7, "HSE06, relaxed": 9.1}, "range_in_decades": 2.7, "H's_rate_over_D's": 1.1}}}, {"hop": "H moves among the metals", "saddles_on_the_way": 2, "H_moves_Å": [2.37], "film's_change": {"furthest_move": "O by 1.26 Å", "move_over_0.5_Å": "3 O, 1 In and 2 Zn", "bonds_broken": "1 In–O, 1 Ga–O and 1 Zn–O", "bonds_made": "1 In–O, 1 Ga–O and 1 Zn–O"}, "saddle": {"its_unstable_mode_moves_most": "H", "hydrogen": [{"nearest_O_Å": 2.356, "its_metals": "Ga at 1.58 Å (3 O), Ga at 1.61 Å (4 O)", "Bader_charge_e": -0.47}], "atoms_within_3.5_Å_of_the_moving_H_xyz": "H 0.00 0.00 0.00; Ga -1.56 -0.17 0.12; Ga 1.59 -0.11 0.23; O 1.05 0.23 2.10; O 1.62 -0.40 -1.68; O -1.63 -0.40 -1.67; O -1.90 1.18 1.34; Zn 0.02 -1.30 -2.58; O 2.26 -1.88 0.52; O -0.43 -2.94 -0.36; O 2.63 1.39 0.46; O -2.39 -1.58 1.02; Zn 0.15 2.45 -2.32; In -0.71 1.10 3.16", "imaginary_wavenumber_cm⁻¹": 270}, "end": {"hydrogen_is": "H on metal", "hydrogen": [{"nearest_O_Å": 2.367, "its_metals": "Ga at 1.59 Å (3 O), Ga at 1.69 Å (4 O)", "Bader_charge_e": -0.46}]}, "end_over_the_start_eV": {"r²SCAN": 0.64, "HSE06": 0.55, "DD-PBE0": 0.52, "HISS": 0.37, "HSE06, relaxed": 0.55}, "barrier_eV": {"r²SCAN": 0.83, "HSE06": 0.75, "DD-PBE0": 0.73, "HISS": 0.6, "HSE06, relaxed": 0.75}, "barrier's_range_across_methods": {"eV": 0.23, "percent_of_their_mean": 32}, "zero-point_change_eV": 0.09, "rates": {"100 °C": {"prefactor_THz": 0.76, "log10_of_the_rate_per_second": {"r²SCAN": 0.6, "HSE06": 1.7, "DD-PBE0": 2.1, "HISS": 3.8, "HSE06, relaxed": 1.7}, "range_in_decades": 3.1, "H's_rate_over_D's": 1.0}, "250 °C": {"prefactor_THz": 1.5, "log10_of_the_rate_per_second": {"r²SCAN": 4.1, "HSE06": 4.9, "DD-PBE0": 5.2, "HISS": 6.4, "HSE06, relaxed": 4.9}, "range_in_decades": 2.2, "H's_rate_over_D's": 1.1}, "400 °C": {"prefactor_THz": 2.0, "log10_of_the_rate_per_second": {"r²SCAN": 6.1, "HSE06": 6.7, "DD-PBE0": 6.9, "HISS": 7.8, "HSE06, relaxed": 6.7}, "range_in_decades": 1.7, "H's_rate_over_D's": 1.1}}}]}], "note_on_the_runs": "A run of rough relaxations has up to four, with the time of all and the steps of the longest.", "run_times": ["rough r²SCAN relaxations of a search, in our DFT code, 10 runs (175 atoms): 82 to 462 s each on 8 vCPUs (AMD EPYC, Intel Xeon).", "rough r²SCAN bands, with their saddles and descents, in our DFT code, 49 runs (175 atoms): 206 to 4,064 s each on 8 vCPUs (AMD EPYC, Intel Xeon).", "rough r²SCAN relaxations of a search, in our DFT code, 6 runs (175 atoms): 562 to 1,424 s each on 4 vCPUs (AMD EPYC, Intel Xeon).", "rough r²SCAN bands, with their saddles and descents, in our DFT code, 9 runs (175 atoms): 309 to 2,126 s each on 4 vCPUs (AMD EPYC, Intel Xeon).", "r²SCAN saddle search and single point, in our DFT code, 6 runs (175 atoms): 323 to 553 s each on 8 vCPUs (AMD EPYC, Intel Xeon).", "single points in HSE06, DD-PBE0, HISS, with the search for lower states, in our DFT code, 9 runs (175 atoms): 721 to 1,991 s each on 16 vCPUs (AMD EPYC, Intel Xeon).", "HSE06 saddle search and single point, in our DFT code, 5 runs (175 atoms): 922 to 2,996 s each on 16 vCPUs (AMD EPYC, Intel Xeon).", "r²SCAN relaxation and single point, in our DFT code, 5 runs (175 atoms): 259 to 498 s each on 8 vCPUs (AMD EPYC, Intel Xeon).", "HSE06 relaxation and single point, in our DFT code, 5 runs (175 atoms): 424 to 1,202 s each on 16 vCPUs (AMD EPYC, Intel Xeon).", "the whole cell's rough r²SCAN force constants, by finite differences, in our DFT code, 11 runs (175 atoms): 190 to 240 s each on one H100.", "single points in HSE06, DD-PBE0, HISS, with the search for lower states, in our DFT code (175 atoms): 53 s on one H100.", "single point with r²SCAN, then the RPA, in our DFT code, 4 runs (175 atoms): 97 to 111 s each on one H100.", "single points in r²SCAN, HSE06, DD-PBE0, HISS, with the search for lower states, in our DFT code, 7 runs (175 atoms): 42 to 48 s each on one H100."]}